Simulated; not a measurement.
{"formula": "NdTl3", "space_group": "Pm-3m", "property": "electron–phonon coupling and superconductivity", "method": {"name": "Harmonic phonons and their coupling to the electrons by linear response in r²SCAN, without spin–orbit coupling, and then the isotropic Eliashberg equations, with an assumed μ* of 0.13, the conventional value (arXiv:cond-mat/9604124), which we take at the phonons' root mean square energy", "program": "our DFT code", "known_error": "In our tests on 39 superconductors it gave 0.3 to 5.5 times the measured transition temperature, and typically 1.3 times, on 20 its λ was typically 1.5 times the value inferred from experiment, and a few metals that hardly superconduct, or don't, got transitions of up to 12 K, but no crystal in those tests has 4f moments."}, "notes": ["The mesh of phonons stands for a supercell 14 Å wide. The electrons' smearing of 0.4 eV, with which the phonons were calculated, can hide a weak charge-density wave. For the sums over the Fermi surface, the phonons and their coupling were interpolated onto a much denser mesh.", "The 4f moments of Nd, which would break the pairs and could remove any transition, are left out. Spin–orbit coupling is left out, which may matter with Tl.", "Our own script gets the gap at 0 K, which is Δ and not 2Δ, from the isotropic transition by Mitrović's fit, the coherence length from that gap, and the penetration depth from λ and the plasma energy, as means over directions for a crystal without defects.", "The remaining notes are on the crystal's structure and ground state.", "Nd is calculated as trivalent, with its 4f electrons held in the core, so their moment and levels are left out. Its PAW file is pslibrary's, regenerated with an added f projector that was set by agreement with VASP.", "The ground state's values with spin–orbit coupling are our DFT code's without it, plus the changes that VASP finds in r²SCAN, since our DFT code can't add it with our PAW files that hold 4f electrons in the core."], "structure": {"cell": {"a": 4.796}, "sites": [["Nd", "1a", 0, 0, 0], ["Tl", "3c", 0, 0.5, 0.5]], "relaxed_in": "r²SCAN", "starting_structure": "a measured one from the Crystallography Open Database"}, "values": {"electron_phonon_coupling_lambda": 0.57, "lambda_by_the_element_that_moves": {"Nd": 0.13, "Tl": 0.44}, "three_lowest_branches_share_of_lambda_percent": 30, "most_strongly_coupled_share_of_the_zone_that_gives_half_of_lambda_percent": 46, "superconducting_temperature_without_4f_moments_K": 1.0, "superconducting_temperature_at_other_mu_star_without_4f_moments_K": {"0.10": 1.6, "0.16": 0.63}, "superconducting_temperature_anisotropic_without_4f_moments_K": 1.1, "superconducting_temperature_by_mcmillans_formula_without_4f_moments_K": 1.2, "superconducting_temperature_by_allen_and_dynes_formula_without_4f_moments_K": 1.2, "superconducting_gap_without_4f_moments_meV": 0.16, "gap_spread_without_4f_moments_percent": 18, "london_penetration_depth_without_4f_moments_nm": 41, "coherence_length_without_4f_moments_nm": 740, "sommerfeld_coefficient_with_phonon_enhancement_mJ_per_K2_per_mol_of_formula_units": 7.1, "states_of_both_spins_at_fermi_level_per_eV_per_atom": 0.48, "plasma_energy_eV": 6.0, "root_mean_square_fermi_speed_1e6_m_per_s": 0.89, "coupling_weighted_logarithmic_mean_phonon_energy_meV": 7.3, "coupling_weighted_root_mean_square_phonon_energy_meV": 8.5, "lambda_times_mean_square_phonon_energy_meV2": 42, "phonon_energy_below_which_half_of_lambda_lies_meV": 7.2, "highest_phonon_energy_meV": 15}, "ground_state": {"method": "r²SCAN", "program": "our DFT code", "energy_above_hull_meV_per_atom": 0, "magnetic_order_without_4f_moments": "none"}, "notes_on_the_results": {"notes": ["The anisotropic transition temperature is from equations that let the gap vary over the Fermi surface, and follow the density of states away from the Fermi level. At a quarter of that temperature, the middle 90% of the states at the Fermi level have gaps of 0.14 to 0.17 meV, a spread of 18% of their mean.", "With an eighth of the points on the mesh for the Fermi surface, λ comes out within 1%, and the transition within 0.1 K. The full mesh's density of states is within 3% of the converged one. The phonons' own mesh wasn't refined. The phonons were calculated directly at none of the wavevectors that would double the primitive cell, so an instability there could be missed.", "The remaining notes are on the crystal's structure and ground state.", "Spin–orbit coupling takes the ground state's density of states at the Fermi level from 0.47 to 0.58 per eV per atom."]}, "run_times": {"this_property": ["Our DFT code, r²SCAN single point (4 atoms, 5×5×5 k-mesh): 9 s on 4 vCPUs (Intel Xeon).", "Our DFT code, r²SCAN relaxation, 2 runs (4 atoms, 3 steps): 16 s (500 k-points) and 30 s (2,048 k-points) on 4 vCPUs (Intel Xeon).", "Our DFT code, r²SCAN DFPT electron–phonon coupling with its ground state, Boltzmann resistivity and Eliashberg equations (4 atoms, 9×9×9 k-mesh, 3×3×3 q-mesh, 20×20×20 fine k- and q-mesh): 8.2 min on 16 vCPUs (Intel Xeon).", "Together these used 2.3 vCPU-hours."]}}